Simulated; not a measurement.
{"formula": "GeSi", "space_group": "F-43m", "property": "point defect", "of": {"defect": "interstitial Mn"}, "method": {"name": "DD-RSH-CAM supercell at one k-point, with the atoms relaxed from where r²SCAN left them after a search in PBEsol, and corrected for its size, with r²SCAN's changes of energy in a larger supercell of 128 atoms", "program": "VASP 6.6.1, with our DFT code for the band gap and the permittivities, our DFT code for the step to the valence-band top, and pydefect 0.10.1 for the correction", "known_error": "Only four levels of V to Ni in semiconductors were checked, which were 0.5 eV from measured ones on average and up to 1.2; those tests had no larger supercell and no relaxation in the hybrid. This method failed a later check on impurities of many sorts, though it would have passed without the cases in Ge. It missed 6 of 24 measured levels, and we allowed at most a fifth. With each missed one put at a band edge, it was off by 19% of the gap on average, and a guess of mid-gap by 28%. That leaves out 82 more, which it hadn't settled or hadn't been run for. Of the 17 in hosts other than Ge it missed 3, and was off by 14%, against that guess's 25%. Any check of this hybrid's levels against measurement, here or in the notes, used r²SCAN's step from the supercell's highest filled level to the valence-band top. None was repeated with the hybrid's own step, which is used here. That step is calculated in our DFT code, and is taken to be the same in VASP."}, "notes": ["Where Mn has a partly filled d or f shell, its levels are less sure, since its starting structures and spins come from semilocal functionals, and a hybrid too can misplace such a shell.", "Only its likeliest places were calculated, so a lower one may have been missed. Only the nearest neighbours are listed, so longer bonds may be left out."], "caution": "Some of these results are doubtful; see the notes after them.", "structure": {"cell": {"a": 5.545}, "sites": [["Ge", "4a", 0, 0, 0], ["Si", "4c", 0.25, 0.25, 0.25]], "relaxed_in": "r²SCAN", "starting_structure": "a calculated one from the Materials Project"}, "values": {"host_band_gap_eV": 1.01, "stable_charges": [2, 1, 0], "further_charges_may_be_stable": true, "transition_levels": [{"charges": "+2/+1", "above_valence_band_eV": 0.77, "below_conduction_band_eV": 0.24}, {"charges": "+1/0", "above_valence_band_eV": null, "below_conduction_band_eV": null}], "capture_of_a_carrier": {"charge_before": 1, "captures": "hole", "zero_phonon_line_eV": 0.77, "relaxation_energy_eV": 0.11, "mean_phonon_energy_meV": null, "huang_rhys_factor": null, "classical_barrier_to_nonradiative_capture_eV": null, "emission_peak_if_radiative_eV": 0.66, "emission_width_at_300_K_eV": 0.17}}, "ground_state": {"method": "r²SCAN", "program": "our DFT code", "energy_above_hull_meV_per_atom": 13, "magnetic_order": "none"}, "notes_on_the_results": {"notes": ["Charges from +3 to −1 were calculated, in a supercell of 54 atoms whose images lie 11.8 Å apart. There, at one mean-value k-point, away from Γ, VASP relaxed 29 defect structures with PBEsol, and then, with r²SCAN, the best at each charge that the defect held. A relaxation stops, often at its first step in the second functional, once it is predicted to gain under 4 meV more in the first or 8 meV in the second, and that gain is counted. One that runs out of steps may have up to 50 meV left. The size correction (after Kumagai and Oba) uses a static permittivity of 13.0.", "VASP then relaxed the perfect cell and six of the defect's structures in DD-RSH-CAM, on the same lattice. The perfect cell's atoms hardly moved. The valence-band top is the perfect cell's highest level, moved by DD-RSH-CAM's own step from its k-point to the true top, and the gap of 1.0 eV is DD-RSH-CAM's by our DFT code. The step from the perfect cell's highest filled level to the valence-band top is 0.23 eV, by two DD-RSH-CAM runs in our DFT code on r²SCAN's structures: the perfect supercell at its one k-point, and the crystal's own cell on a k-mesh. Having only one k-point shifts that level, usually downwards through the exact exchange, and counting the step from it cancels that error. DD-RSH-CAM's share of exact exchange falls from 100% at short range to 8% at long range, which is the inverse of the crystal's electronic permittivity, and is half way between at 0.4 Å.", "With r²SCAN, VASP also relaxed the states that are stable or nearly so in a larger supercell, of 128 atoms whose images lie 15.7 Å apart, and corrected them likewise. That changed their energies by −0.04 eV at +2, +0.03 eV at +1, +0.05 eV at 0 and −0.03 eV at −1. DD-RSH-CAM wasn't run in that cell, and its energies at those charges are given the same changes.", "As the Fermi level rises through the gap, the defect's charge goes from +2 to +1, then 0. (+2/+1) lies 0.77 eV above the valence-band top and 0.24 eV below the conduction-band bottom. (+1/0) isn't settled: at a charge of 0, a further electron may well be held like the one before it, but this method can't show by how much. It isn't known whether the defect can turn negative.", "Counting from the valence-band top, the study from r²SCAN's energies, in HSE06's gap of 1.1 eV, has (+2/+1) at 0.19 eV; (+1/0) at 0.70 eV. That puts (+2/+1) 0.91 eV and (+1/0) 0.40 eV below HSE06's conduction-band bottom.", "At a charge of +2, with five unpaired electrons and 96% of the atoms' spin on one Mn, it has 4 Si at 2.52 to 2.56 Å and 6 Ge at 2.80 to 2.86 Å. At a charge of +1, with four unpaired electrons and 96% of the atoms' spin on one Mn, it has 4 Si at 2.47 to 2.55 Å and 6 Ge at 2.79 to 2.84 Å.", "In DD-RSH-CAM some of the charge is in a band at a charge of +3, so that state is left out.", "The defect's own relaxation in DD-RSH-CAM gained 0.05 eV at +2, 0.15 eV at +1, 0.20 eV at 0 and 0.28 eV at −1.", "At a charge of +1 the defect can capture a hole from the valence-band top, which frees 0.77 eV. The atoms then move, by 1.1 amu^½ Å in mass-weighted distance, and give 0.11 eV to phonons, so the emission peaks at 0.66 eV. Of that relaxation, 0.04 eV is the correction for the cell's size, mostly for the ions' polarisation beyond it. The motion and its forces are only those within the cell. They relax too little within the cell for the phonons' energy to be told from noise, but by a classical estimate the band is 0.17 eV wide at half its height at 300 K. As it came, that energy is 40 meV, for a Huang–Rhys factor of 2.6, which is only for information. The two states' parabolas cross 1.0 eV up, which is the classical barrier to capture without light. Any error in DD-RSH-CAM's gap passes into these energies. This isn't the light of a transition within Mn's own d or f shells, which wasn't calculated. With so little relaxation the barrier can't be told from noise either. This hybrid's light wasn't checked against measurement.", "These further numbers aren't settled. By DD-RSH-CAM's own states, at +3, +2, +1, 0 and −1, (+1/0) lies 0.10 eV inside the conduction band. The energy of so spread an electron depends on the cell. At its one k-point, the perfect crystal's lowest empty level lies 0.51 eV above the conduction-band bottom, and the electron gains up to 0.14 eV by exchange with itself.", "Another form of this crystal is 5 meV per atom lower, so this one may be unstable to a distortion that this supercell can't hold.", "The functionals r²SCAN, HSE06 and DD-RSH-CAM agree that this defect can turn positive (a donor level), and that it is stable at a charge of +2, +1 and 0. A level counts here however deep it is, and needn't dope the crystal. Further charges may be stable in DD-RSH-CAM. Of the levels that can be compared, (+2/+1) differs most: r²SCAN, HSE06 and DD-RSH-CAM put it 17%, 34% and 76% of the way up their gaps, and differ by 59% of the gap. Levels that aren't settled in DD-RSH-CAM are left out of this comparison, and the functionals may differ more on those. These results aren't independent: each hybrid starts from r²SCAN's structures and spins and tries no other charge, and r²SCAN takes HSE06's band edges.", "The remaining notes are on the crystal's structure and ground state.", "At its size, the gap in r²SCAN is typically 20 to 40% too narrow, by our tests, and can be under half the real one."]}, "run_times": {"this_property": ["Our DFT code, r²SCAN DFPT permittivity and Born charges with their ground state (2 atoms, 7×7×7 k-mesh, 10×10×10 k-mesh for the density and further k-points of its own for the field's response): 20 s on 4 vCPUs (Intel Xeon Platinum 8488C).", "Our DFT code, RPA@r²SCAN dielectric matrix at one q-point with its ground state (2 atoms, 2×2×2 k-mesh, 383 empty bands, 150 eV screening cutoff): 2 s on 4 vCPUs (AMD EPYC).", "Our DFT code, DD-RSH-CAM single point (2 atoms, 7×7×7 k-mesh): 4 s on 16 vCPUs (AMD EPYC).", "Our DFT code, DD-RSH-CAM's screened stand-in single point with band energies (2 atoms, 7×7×7 k-mesh, bands at 3 k-points): 7 s on 16 vCPUs (AMD EPYC).", "Our DFT code, r²SCAN single point (2 atoms, 6×6×6 k-mesh): 2 s on 4 vCPUs (AMD EPYC 9R05).", "Our DFT code, HSE06 single point with band energies (2 atoms, 7×7×7 k-mesh, bands at 3 k-points): 6 s on 16 vCPUs (AMD EPYC).", "Our DFT code, r²SCAN single point with band energies (2 atoms, 432 k-points, bands at 4 k-points): 3 s on 4 vCPUs (Intel Xeon 6975P-C).", "Our DFT code, r²SCAN DFPT Γ-point phonons, permittivity and Born charges with their ground state (2 atoms, 7×7×7 k-mesh, 10×10×10 k-mesh for the density and further k-points of its own for the field's response): 12 s on 4 vCPUs (Intel Xeon 6975P-C).", "pydefect, finite-size charge corrections, 41 runs: 1 to 3 s each on 4 vCPUs (AMD EPYC), summing to 85 s.", "Our DFT code, DD-RSH-CAM single point of the perfect supercell for the step to the valence-band top (54 atoms, 1 k-point): 11 s on 16 vCPUs (Intel Xeon).", "Our DFT code, DD-RSH-CAM single point with band edges for the step to the valence-band top (2 atoms, 576 k-points): 10 s on 16 vCPUs (Intel Xeon).", "Its runs, timed or not, include those on the perfect crystal, and the semilocal search for the defect's structures."]}}